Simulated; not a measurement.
{"formula": "AgGaGeSe4", "space_group": "I-4", "property": "Seebeck coefficient against doping and temperature", "of": {"carriers": "electrons"}, "method": {"name": "Boltzmann equation at a constant relaxation time, on HSE06's bands with spin–orbit coupling, as our own script fitted them to its levels and r²SCAN's", "program": "The DFT code and BoltzTraP2 26.3.1", "known_error": "In our only tests with gaps over 1 eV in r²SCAN, on three oxides and TiCoSb, whose gaps reach 2.2 eV, it fell short of all 14 measured coefficients, typically by a third."}, "notes": ["BoltzTraP2 interpolated the bands from 270 k-points that symmetry leaves distinct, and misses further points near the edges by about 2 meV.", "Each mass is that of one parabolic band with as many electrons and the same conductivity or Seebeck coefficient.", "The values without an axis are for grains of all orientations side by side.", "While one sign of carrier conducts, the coefficient depends on how the relaxation time changes with energy, and not on its length. The second set of values has scattering in proportion to the density of states, which in doped crystals missed measurements by more, nearly always falling short, and sometimes had the wrong sign.", "Doping only moves the Fermi level in the static crystal's bands, which is crude at 10²¹ per cm³. Phonon drag and polarons are left out, and whether the crystal can be so doped or so heated isn't calculated.", "The remaining notes are on the crystal's structure and ground state.", "r²SCAN+rVV10 puts Cu's and Ag's filled d levels too high, so such a compound's gap is typically 0.6 to 1.1 eV too narrow, and can close."], "caution": "Some of these results are doubtful; see the notes after them.", "values": {"net_doping_per_cm3": [1e+18, 1e+19, 1e+20, 1e+21], "seebeck_coefficient_microvolt_per_K": {"300 K": [-283, -114, -39, null], "600 K": [-379, -194, -91, null], "900 K": [-460, -272, -148, -96]}, "seebeck_coefficient_with_scattering_by_density_of_states_microvolt_per_K": {"300 K": [-231, -74, 19, null], "600 K": [-317, -134, 6, null], "900 K": [-375, -184, -26, 70]}, "seebeck_coefficient_by_axis_microvolt_per_K": {"a": {"300 K": [-283, -114, -38, null], "600 K": [-378, -193, -88, null], "900 K": [-459, -271, -146, -100]}, "c": {"300 K": [-283, -114, -43, null], "600 K": [-379, -195, -98, null], "900 K": [-463, -276, -152, -83]}}, "conductivity_over_relaxation_time_1e18_per_ohm_m_s": {"300 K": [0.14, 1.3, 9.3, null], "600 K": [0.13, 1.2, 8.5, null], "900 K": [0.1, 0.98, 7.0, 32]}, "conductivity_over_relaxation_time_by_axis_1e18_per_ohm_m_s": {"a": {"300 K": [0.16, 1.5, 10, null], "600 K": [0.14, 1.4, 9.4, null], "900 K": [0.11, 1.1, 7.8, 35]}, "c": {"300 K": [0.11, 0.99, 7.0, null], "600 K": [0.095, 0.91, 6.5, null], "900 K": [0.078, 0.74, 5.5, 25]}}, "fermi_level_above_the_conduction_band_bottom_eV": {"300 K": [-0.02, 0.08, 0.32, null], "600 K": [-0.1, 0.04, 0.28, null], "900 K": [-0.21, -0.02, 0.22, 0.49]}, "conductivity_mass_in_electron_masses": {"300 K": [0.2, 0.21, 0.3, null], "600 K": [0.22, 0.23, 0.33, null], "900 K": [0.27, 0.29, 0.4, 0.89]}, "seebeck_mass_in_electron_masses": {"300 K": [0.19, 0.2, 0.28, null], "600 K": [0.2, 0.21, 0.35, null], "900 K": [0.26, 0.27, 0.43, 1.1]}, "highest_power_factor_over_relaxation_time_1e10_W_per_m_K2_s": {"300 K": 5.9, "600 K": 20, "900 K": 29}, "doping_at_that_power_factor_per_cm3": {"300 K": 5e+20, "600 K": 7e+20, "900 K": 8e+20}, "seebeck_coefficient_at_that_power_factor_microvolt_per_K": {"300 K": -46, "600 K": -81, "900 K": -102}, "with_a_coefficient_of_at_least_100_microvolt_per_K": {"highest_power_factor_over_relaxation_time_1e10_W_per_m_K2_s": {"300 K": 1.7, "600 K": 5.6}, "doping_at_that_power_factor_per_cm3": {"300 K": 7e+18, "600 K": 6e+19}, "seebeck_coefficient_at_that_power_factor_microvolt_per_K": {"300 K": -136, "600 K": -100}}, "gap_of_these_bands_eV": 2.09}, "structure": {"cell": {"a": 5.765, "c": 10.458}, "sites": [["Ag", "2a", 0, 0, 0], ["Ga", "2c", 0, 0.5, 0.25], ["Ge", "2b", 0, 0, 0.5], ["Se", "8g", 0.2207, 0.2409, 0.6383]], "relaxed_in": "r²SCAN+rVV10", "starting_structure": "a calculated one, made by putting other elements into a structure from the Materials Project or the Crystallography Open Database and relaxing it with the learned potential PET-OMat"}, "ground_state": {"method": "r²SCAN+rVV10", "program": "dft", "energy_above_hull_meV_per_atom": 0, "magnetic_order": "none"}, "notes_on_the_results": {"notes": ["The bands are r²SCAN's, corrected by a fit to HSE06's own levels at 36 k-points. Near the edges the fit misses a point that is left out of it by about 3 meV, on average.", "The bands have a gap of 2.09 eV, against a gap of 1.59 eV in r²SCAN with spin–orbit coupling.", "Within 0.3 eV of their bottom, the conduction bands have minima at Γ (one valley).", "A null Seebeck coefficient at one doping is where the Fermi level would lie over 0.5 eV beyond the gap, which wasn't calculated.", "The highest power factor is sought among the dopings of 10¹⁷ to 10²¹ per cm³ that give the coefficient the carriers' own sign, and leave the Fermi level within 0.5 eV of the gap. At 300 and 600 K it is still rising at one of those limits. At 300 and 600 K its coefficient is under 100 μV/K in size, so the carriers' own conduction of heat would leave a poor thermoelectric."]}, "run_times": {"this_property": ["r²SCAN single point, 2 runs (7 atoms): 10 s (4×4×4 k-mesh) and 19 s (245 k-points) on 4 vCPUs (AMD EPYC).", "r²SCAN single point with band energies, 3 runs (7 atoms, 4×4×4 k-mesh): from 12 s (bands at 13 k-points) to 22 s (bands at 62 k-points) on 4 vCPUs (AMD EPYC), summing to 46 s.", "r²SCAN+SOC single point with band energies, 5 runs (7 atoms, 4×4×4 k-mesh): from 14 s (bands at 30 k-points) to 30 s (bands at 124 k-points) on 16 vCPUs (AMD EPYC), summing to 1.8 min.", "r²SCAN+SOC single point with band energies, 3 runs (7 atoms, 4×4×4 k-mesh): from 19 s (bands at 6 k-points) to 20 s (bands at 3 k-points) on 4 vCPUs (AMD EPYC), summing to 58 s.", "Gaussian-process model of a hybrid's correction to the bands, 3 runs: 1 to 2 s each on 4 vCPUs (AMD EPYC), summing to 4 s.", "HSE06+SOC single point with band energies, 2 runs (7 atoms, 3×3×3 k-mesh, light settings): 61 s (bands at 12 k-points) and 1.9 min (bands at 18 k-points) on 16 vCPUs (AMD EPYC).", "BoltzTraP2, band interpolation and Boltzmann transport (7 atoms, 10 bands, 270 irreducible k-points): 13 s on 4 vCPUs (AMD EPYC).", "BoltzTraP2, band interpolation and search for valleys (7 atoms, 10 bands, 270 irreducible k-points): 11 s on 4 vCPUs (AMD EPYC).", "Together these used 86 vCPU-minutes."]}}